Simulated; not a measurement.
{"formula": "Mg4Ag2Ga3", "space_group": "C2/m", "property": "plasma frequency and Fermi velocity", "method": {"name": "r²SCAN", "program": "The DFT code and BoltzTraP2 26.3.1", "known_error": "In our tests on 28 metals, its plasma frequencies missed the measured ones by 13% in the median and were mostly too high, most of all in the magnets Fe and FeSn, at 1.7 and 2.6 times the measured."}, "notes": ["BoltzTraP2 interpolated the bands from 7606 irreducible k-points. The sums over the Fermi surface are at 300 K, without spin–orbit coupling. The plasma frequency is Drude's, unscreened. All electrons are taken to have one mean free path λ, which isn't calculated. Correlations that make electrons heavier are left out."], "values": {"plasma_frequency_eV": 6.23, "rms_fermi_velocity_1e5_m_per_s": 9.61, "resistivity_times_mean_free_path_1e-16_ohm_m2": 13.0, "lowest_plasma_frequency_eV": 5.62, "highest_plasma_frequency_eV": 6.55, "resistivity_times_mean_free_path_along_best_axis_1e-16_ohm_m2": 12.0, "resistivity_times_mean_free_path_along_worst_axis_1e-16_ohm_m2": 15.1}, "structure": {"cell": {"a": 9.013, "b": 4.336, "c": 8.651, "beta": 103.7}, "sites": [["Mg", "4i", 0.0255, 0, 0.3301], ["Mg", "4i", 0.3444, 0, 0.104], ["Ag", "4i", 0.3036, 0, 0.7591], ["Ga", "2a", 0, 0, 0], ["Ga", "4i", 0.35, 0, 0.4438]], "relaxed_in": "r²SCAN", "starting_structure": "a calculated one from the Alexandria database"}, "ground_state": {"method": "r²SCAN", "program": "dft", "energy_above_hull_meV_per_atom": 78, "magnetic_order": "none"}, "notes_on_the_results": {"notes": ["The plasma frequency is 6.55 eV at 7° from [10−1], 6.47 along b and 5.62 at 10° from [101], with a root mean square of 6.23. On their own k-mesh, these sums have 0.29 states per eV and atom at the Fermi level.", "The resistivity times λ is 12.0 × 10⁻¹⁶ Ω m² at 15° from [10−1], 12.3 along b and 15.1 at 18° from [101], with a harmonic mean of 13.0."]}, "run_times": {"this_property": ["r²SCAN single point with band energies, 14 runs (9 atoms, 288 k-points): from 9 s (bands at 148 k-points) to 29 s (bands at 1,521 k-points) on 16 vCPUs, summing to 4.5 min.", "BoltzTraP2, band interpolation and Boltzmann transport, 4 runs (9 atoms, 6 bands): from 11 s (897 irreducible k-points) to 49 s (2,684 irreducible k-points) on 4 vCPUs (AMD EPYC), summing to 86 s.", "BoltzTraP2, band interpolation and Boltzmann transport (9 atoms, 6 bands, 7,606 irreducible k-points): 3.4 min on 32 vCPUs (AMD EPYC).", "Together these used 3.1 vCPU-hours."]}}